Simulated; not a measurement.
{"material": "amorphous Ti₀.₇Nb₀.₃O₂.₁₅ on GaAs", "family": "amorphous insulators on silicon, germanium and other cubic channels", "design": {"channel": "GaAs", "host": "Ti", "guest": "Nb", "share": 0.3, "nitrogen": 0}, "what": "one cell of amorphous Ti₀.₇Nb₀.₃O₂.₁₅", "formula": "Nb10Ti23O71", "method": "Quenched from the melt with the learned potential PET-MAD, which also gave the vibrations, and relaxed with its cell in r²SCAN (our DFT code). The gap with vibrations is from one snapshot, so its difference from the gap at rest is noisy. A gap is at Γ. It passes over one filled level for every 20 anions, and up to as many empty ones that are spread over fewer than ten atoms. The optical permittivity is from r²SCAN in VASP.", "check_against_measurements": {"summary": "This method failed its check, against internal photoemission from one group on 12 channels and photoemission from seven groups on silicon. Between channels, a change in the insulator's conduction edge over the channel's valence edge was 0.68 eV off (root mean square), where 0.5 was allowed and predicting no change gives 0.70. A change of insulator was 0.69 eV off for electrons, against 0.64, and 0.87 for holes, against 0.92. Without silica, both were about twice as far off as predicting no change. Against internal photoemission, the conduction edges of insulators other than silica lay 0.5 eV too low on silicon, on average, and 0.5 eV too high on germanium. Barriers for holes were 0.7 eV too high on average, and Al₂O₃'s and HfO₂'s on silicon 0.9 to 2.3 eV too high. Nine of the alloy channels weren't compared, SiGe among them. The channel's gap, which the barrier for electrons subtracts, is unchecked, as are the density, the permittivity and the bonds.", "properties": {}}, "caveats": ["By our own rule, a cell is partly crystallised if its cations' strongest Bragg peak is over half a perfect crystal's. Glassy ones have 0.15 to 0.4 of it, and some lie between.", "The hybrid's gaps of these glasses can miss those of real films by about 2 eV either way. Silica's is 9.9 eV against a measured 8.9 (Afanas'ev and Stesmans, 2000)."], "quench_ps": 14.4, "partly_crystallised": false, "density_g_cm3": 3.343, "optical_permittivity_zz": 4.261, "gap_ev": {"r2scan": 3.405, "hse06": 4.527, "dielectric_dependent_pbe0": 5.148, "dielectric_dependent_pbe0_with_vibrations": 4.83}, "cations": {"Nb": {"anions_around": 5.3, "median_bond_angstrom": 1.935}, "Ti": {"anions_around": 5.043, "median_bond_angstrom": 1.884}}, "largest_force_left_ev_angstrom": 0.058, "structure_from_learned_potential": {"lattice_angstrom": [[11.691, 0.0, 0.0], [0.0, 11.691, 0.0], [0.0, 0.0, 11.691]], "sites_fractional": [["Nb", 0.6246, 0.4107, 0.3064], ["O", 0.3185, 0.697, 0.3153], ["O", 0.3062, 0.9779, 0.2032], ["Nb", 0.0287, 0.0169, 0.4067], ["O", 0.927, 0.9364, 0.3205], ["O", 0.4698, 0.7793, 0.1694], ["O", 0.8608, 0.0087, 0.9421], ["O", 0.5396, 0.9192, 0.5351], ["O", 0.3501, 0.5401, 0.5063], ["O", 0.134, 0.2835, 0.2148], ["O", 0.2443, 0.8249, 0.0325], ["O", 0.1081, 0.9067, 0.4881], ["O", 0.9279, 0.8113, 0.7589], ["O", 0.1238, 0.8163, 0.2674], ["Ti", 0.4637, 0.9784, 0.1439], ["Nb", 0.6304, 0.2191, 0.7409], ["O", 0.3309, 0.205, 0.3222], ["O", 0.3564, 0.5087, 0.0756], ["Nb", 0.2144, 0.0276, 0.7733], ["Ti", 0.9785, 0.5395, 0.0422], ["O", 0.2698, 0.4627, 0.2831], ["Nb", 0.4742, 0.6302, 0.0801], ["Ti", 0.1951, 0.7948, 0.4079], ["O", 0.9488, 0.5098, 0.4185], ["O", 0.4135, 0.13, 0.1077], ["O", 0.3371, 0.8663, 0.4465], ["O", 0.7421, 0.23, 0.0191], ["Ti", 0.9866, 0.6693, 0.7731], ["O", 0.3276, 0.5142, 0.7263], ["O", 0.8648, 0.0538, 0.141], ["O", 0.9221, 0.313, 0.5788], ["O", 0.1225, 0.4875, 0.0562], ["Ti", 0.8819, 0.5713, 0.2874], ["Ti", 0.8123, 0.2091, 0.4486], ["O", 0.2358, 0.8722, 0.8074], ["Ti", 0.6169, 0.0602, 0.5351], ["O", 0.8836, 0.0556, 0.7051], ["O", 0.9484, 0.1173, 0.5058], ["Ti", 0.9822, 0.0508, 0.0446], ["Nb", 0.4551, 0.8115, 0.3394], ["O", 0.7422, 0.2915, 0.8162], ["Nb", 0.2487, 0.6157, 0.6247], ["Ti", 0.9141, 0.8112, 0.2161], ["Ti", 0.3824, 0.2278, 0.9543], ["O", 0.8734, 0.7186, 0.3356], ["O", 0.9685, 0.2232, 0.0482], ["Ti", 0.351, 0.8299, 0.9121], ["O", 0.522, 0.9531, 0.2879], ["O", 0.9419, 0.6515, 0.152], ["Ti", 0.9802, 0.2898, 0.1971], ["Ti", 0.5552, 0.9802, 0.8541], ["Ti", 0.6024, 0.212, 0.0637], ["Ti", 0.4074, 0.8875, 0.6167], ["O", 0.3173, 0.0094, 0.6428], ["O", 0.1594, 0.6739, 0.4894], ["O", 0.5067, 0.5337, 0.2445], ["O", 0.7171, 0.3369, 0.4138], ["O", 0.9159, 0.5618, 0.6776], ["O", 0.6073, 0.0501, 0.707], ["O", 0.1293, 0.4677, 0.5949], ["O", 0.0638, 0.009, 0.8656], ["O", 0.4523, 0.9321, 0.9847], ["O", 0.7276, 0.082, 0.4242], ["O", 0.6734, 0.9207, 0.922], ["O", 0.3197, 0.2977, 0.5713], ["O", 0.5461, 0.1428, 0.889], ["O", 0.1433, 0.065, 0.0908], ["Ti", 0.7492, 0.9716, 0.0627], ["O", 0.0129, 0.8934, 0.093], ["O", 0.6076, 0.5926, 0.0347], ["O", 0.5198, 0.3289, 0.7057], ["O", 0.5274, 0.6962, 0.4042], ["O", 0.7803, 0.843, 0.1418], ["O", 0.7069, 0.2003, 0.5988], ["O", 0.4119, 0.6939, 0.9387], ["O", 0.9412, 0.4388, 0.1897], ["O", 0.6138, 0.2975, 0.2015], ["O", 0.735, 0.5251, 0.2765], ["O", 0.8858, 0.4353, 0.9653], ["O", 0.3423, 0.7418, 0.6334], ["O", 0.2757, 0.2756, 0.0678], ["O", 0.6158, 0.0495, 0.1066], ["Nb", 0.381, 0.551, 0.3533], ["Ti", 0.9287, 0.957, 0.8102], ["O", 0.119, 0.1303, 0.6782], ["O", 0.4619, 0.8779, 0.7728], ["O", 0.306, 0.091, 0.8798], ["O", 0.5003, 0.3151, 0.9981], ["Ti", 0.3665, 0.3683, 0.7041], ["O", 0.4832, 0.39, 0.4021], ["Ti", 0.169, 0.901, 0.1373], ["Ti", 0.4039, 0.2605, 0.4489], ["Ti", 0.9745, 0.1806, 0.6718], ["Nb", 0.2529, 0.1503, 0.1923], ["O", 0.9852, 0.637, 0.9213], ["O", 0.5027, 0.1524, 0.4928], ["O", 0.1347, 0.0826, 0.3125], ["O", 0.9622, 0.2531, 0.809], ["Nb", 0.979, 0.464, 0.5669], ["O", 0.9003, 0.2305, 0.3172], ["O", 0.3205, 0.3034, 0.8335], ["Ti", 0.2421, 0.4244, 0.1286], ["Ti", 0.867, 0.2915, 0.9284], ["O", 0.1325, 0.6647, 0.7284]]}, "structure_after_r2scan": {"lattice_angstrom": [[11.705, -0.192, 0.009], [-0.192, 11.535, 0.004], [0.009, 0.004, 11.649]], "sites_fractional": [["Nb", 0.6229, 0.4098, 0.3006], ["O", 0.3153, 0.7079, 0.3225], ["O", 0.3024, 0.9758, 0.2128], ["Nb", 0.0262, 0.0168, 0.4137], ["O", 0.9243, 0.941, 0.3207], ["O", 0.4683, 0.7932, 0.1772], ["O", 0.8665, 0.9594, 0.9451], ["O", 0.5282, 0.9102, 0.5199], ["O", 0.3428, 0.5345, 0.5045], ["O", 0.1299, 0.2837, 0.215], ["O", 0.2369, 0.8233, 0.0357], ["O", 0.0986, 0.9029, 0.4947], ["O", 0.9554, 0.8203, 0.735], ["O", 0.1157, 0.8106, 0.2752], ["Ti", 0.4609, 0.9775, 0.1462], ["Nb", 0.6374, 0.2108, 0.7391], ["O", 0.3305, 0.2165, 0.3236], ["O", 0.3665, 0.5071, 0.0678], ["Nb", 0.2154, 0.03, 0.7727], ["Ti", 0.9843, 0.5488, 0.0393], ["O", 0.2747, 0.477, 0.2766], ["Nb", 0.4793, 0.6393, 0.0876], ["Ti", 0.1861, 0.791, 0.4163], ["O", 0.9552, 0.5034, 0.4135], ["O", 0.4035, 0.1275, 0.1058], ["O", 0.3258, 0.8757, 0.4541], ["O", 0.75, 0.2406, 0.0168], ["Ti", 0.9932, 0.6731, 0.7707], ["O", 0.3425, 0.5149, 0.727], ["O", 0.8577, 0.0539, 0.127], ["O", 0.9167, 0.3119, 0.5723], ["O", 0.1298, 0.5084, 0.0532], ["Ti", 0.8855, 0.5667, 0.2851], ["Ti", 0.8104, 0.2082, 0.4437], ["O", 0.223, 0.8753, 0.8071], ["Ti", 0.6134, 0.0586, 0.5243], ["O", 0.8704, 0.0686, 0.726], ["O", 0.9381, 0.1112, 0.5098], ["Ti", 0.9865, 0.0412, 0.0382], ["Nb", 0.4498, 0.8264, 0.3547], ["O", 0.7579, 0.2828, 0.8059], ["Nb", 0.2482, 0.6048, 0.6307], ["Ti", 0.9109, 0.81, 0.2222], ["Ti", 0.373, 0.2297, 0.9625], ["O", 0.8754, 0.7132, 0.3415], ["O", 0.9748, 0.2192, 0.0375], ["Ti", 0.3436, 0.8287, 0.914], ["O", 0.5163, 0.968, 0.294], ["O", 0.9433, 0.6546, 0.1535], ["Ti", 0.9788, 0.2868, 0.1898], ["Ti", 0.555, 0.9731, 0.8532], ["Ti", 0.6103, 0.2087, 0.0541], ["Ti", 0.4027, 0.8895, 0.6186], ["O", 0.3213, 0.0182, 0.6469], ["O", 0.151, 0.6674, 0.4989], ["O", 0.5087, 0.5404, 0.2403], ["O", 0.7162, 0.3334, 0.4039], ["O", 0.9222, 0.564, 0.6731], ["O", 0.598, 0.0416, 0.6966], ["O", 0.132, 0.4579, 0.5995], ["O", 0.0617, 0.0231, 0.8784], ["O", 0.4479, 0.9326, 0.9834], ["O", 0.7228, 0.0778, 0.4136], ["O", 0.6666, 0.9071, 0.9197], ["O", 0.3254, 0.294, 0.5791], ["O", 0.5732, 0.1348, 0.8861], ["O", 0.1417, 0.0623, 0.0974], ["Ti", 0.7471, 0.9581, 0.0629], ["O", 0.0114, 0.8905, 0.1021], ["O", 0.6117, 0.6166, 0.0348], ["O", 0.529, 0.3222, 0.7107], ["O", 0.5152, 0.696, 0.4059], ["O", 0.7735, 0.8348, 0.1512], ["O", 0.7071, 0.1918, 0.5899], ["O", 0.4072, 0.6975, 0.9468], ["O", 0.9441, 0.4378, 0.1822], ["O", 0.6039, 0.2969, 0.1945], ["O", 0.7371, 0.5236, 0.2667], ["O", 0.8965, 0.4404, 0.9567], ["O", 0.3356, 0.7412, 0.6309], ["O", 0.2731, 0.2816, 0.0737], ["O", 0.6143, 0.0466, 0.1026], ["Nb", 0.388, 0.564, 0.3579], ["Ti", 0.9361, 0.9567, 0.8077], ["O", 0.1066, 0.1109, 0.6733], ["O", 0.4513, 0.872, 0.7739], ["O", 0.3106, 0.09, 0.8827], ["O", 0.5039, 0.3068, 0.9872], ["Ti", 0.3772, 0.3654, 0.7113], ["O", 0.4872, 0.3994, 0.4048], ["Ti", 0.1687, 0.8971, 0.1464], ["Ti", 0.4063, 0.2662, 0.4524], ["Ti", 0.971, 0.1818, 0.672], ["Nb", 0.2493, 0.1529, 0.1994], ["O", 0.9766, 0.6542, 0.9212], ["O", 0.5013, 0.1529, 0.4851], ["O", 0.1379, 0.0853, 0.3226], ["O", 0.9803, 0.2713, 0.7994], ["Nb", 0.9825, 0.463, 0.5646], ["O", 0.9032, 0.2254, 0.314], ["O", 0.3147, 0.3044, 0.8357], ["Ti", 0.2452, 0.4363, 0.1264], ["Ti", 0.8804, 0.2947, 0.9208], ["O", 0.1415, 0.6491, 0.745]]}, "run_times": ["r²SCAN and HSE06 on the channel's crystal in our DFT code (8 atoms): 46 s on 16 vCPUs (Intel Xeon).", "melt, quench and vibrations of the glass with PET-MAD, 6 runs (104 atoms): 1,478 to 1,916 s each on 4 vCPUs (AMD EPYC).", "r²SCAN relaxation of the glass in our DFT code, 6 runs (104 atoms): 357 to 1,342 s each on 16 vCPUs (AMD EPYC, Intel Xeon).", "levels of the glass in our DFT code, once with HSE06 and twice with dielectric-dependent PBE0, 6 runs (104 atoms): 288 to 648 s each on 16 vCPUs (AMD EPYC).", "melt and quench of the insulator on the channel with PET-MAD, 10 runs (226 atoms): 824 to 3,261 s each on 16 vCPUs (AMD EPYC).", "r²SCAN relaxation of the stack in our DFT code, 10 runs (226 atoms): 227 to 1,166 s each on 16 vCPUs (AMD EPYC, Intel Xeon)."]}